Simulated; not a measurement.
{"formula": "CrRh2Zn", "space_group": "P4/mmm", "property": "plasma frequency and Fermi velocity", "method": {"name": "r²SCAN", "program": "The DFT code and BoltzTraP2 26.3.1", "known_error": "In our tests on 28 metals, its plasma frequencies missed the measured ones by 13% in the median and were mostly too high, most of all in the magnets Fe and FeSn, at 1.7 and 2.6 times the measured."}, "notes": ["BoltzTraP2 interpolated the bands from 808 irreducible k-points. The sums over the Fermi surface are at 300 K, without spin–orbit coupling, averaged over magnetic domains. The plasma frequency is Drude's, unscreened. All electrons are taken to have one mean free path λ, which isn't calculated. Correlations that make electrons heavier are left out.", "These are the figures of the magnetic order that is given, and can change much with that order.", "The remaining notes are on the crystal's structure and ground state.", "r²SCAN puts the magnetic metals Cr, Fe and Co too low in energy beside many of their compounds, so one that has been made can seem unstable, most of all where that element is among its competing phases.", "r²SCAN can give a metal moments that are too large, or that the real one lacks, and can choose the wrong order."], "caution": "The crystal's structure or ground state is in some doubt; see the notes after the results.", "values": {"plasma_frequency_eV": 3.14, "rms_fermi_velocity_1e5_m_per_s": 3.02, "resistivity_times_mean_free_path_1e-16_ohm_m2": 17.7, "lowest_plasma_frequency_eV": 1.96, "highest_plasma_frequency_eV": 3.59, "resistivity_times_mean_free_path_along_best_axis_1e-16_ohm_m2": 13.6, "resistivity_times_mean_free_path_along_worst_axis_1e-16_ohm_m2": 46.0}, "structure": {"cell": {"a": 3.003, "c": 5.965}, "sites": [["Cr", "1a", 0, 0, 0], ["Rh", "2h", 0.5, 0.5, 0.2475], ["Zn", "1b", 0, 0, 0.5]], "relaxed_in": "r²SCAN", "starting_structure": "a guess, made by putting other elements into a known structure and scaling its cell"}, "ground_state": {"method": "r²SCAN", "program": "dft", "energy_above_hull_meV_per_atom": 12, "magnetic_order": "antiferromagnetic"}, "notes_on_the_results": {"notes": ["The plasma frequency is 3.59 eV in the ab plane and 1.96 along c, with a root mean square of 3.14. On their own k-mesh, these sums have 0.56 states per eV and atom at the Fermi level.", "The resistivity times λ is 13.6 × 10⁻¹⁶ Ω m² in the ab plane and 46.0 along c, with a harmonic mean of 17.7.", "The remaining notes are on the crystal's structure and ground state.", "The crystal's relaxation moved far from the starting structure.", "The crystal lies 12 meV per atom above another structure of this formula, one built by analogy in space group Fm-3m.", "In its magnetic order, a distortion strains the crystal by up to 1.7%, which is averaged out in the structure that is given."]}, "run_times": {"this_property": ["r²SCAN single point with band energies, 6 runs (8 atoms, 792 k-points, spin-polarised): from 17 s (bands at 126 k-points) to 70 s (bands at 404 k-points) on 16 vCPUs (Intel Xeon), summing to 4.2 min.", "BoltzTraP2, band interpolation and Boltzmann transport, 3 runs (8 atoms, 16 bands): from 7 s (126 irreducible k-points) to 9 s (808 irreducible k-points) on 4 vCPUs (Intel Xeon), summing to 23 s.", "Together these used 68 vCPU-minutes."]}}